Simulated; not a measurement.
{"formula": "Ta3Zn", "space_group": "P4/mmm", "property": "optical response and colour of a metal", "method": {"name": "r²SCAN", "program": "dft", "known_error": "In our tests on 21 metals, its reflectance near 633 nm missed the measured one by 4 percentage points in the median, but by 19 to 28 in copper, TiN and AuAl₂, and in an earlier test by 38 in VN."}, "notes": ["The spectrum is that of independent particles, without local fields or spin–orbit coupling. The free electrons' damping isn't calculated, but taken as 0.1 eV. The transitions between bands are smeared by 0.1 eV, and their lifetimes, which would smooth peaks and dips, are left out.", "A reflectance is a flat surface's at normal incidence, and the colour is that of its mirror reflection in daylight. They and ε are means over polarisations. The film is free-standing and has that mean ε, and the sunlight is AM1.5G. The sphere is far smaller than the wavelength, and a value for a range is a mean over photon energy. The dip is the lowest clear local minimum from 390 to 750 nm, and its place is only rough.", "The lowest plasmon is taken as the first energy at which ε₁ rises through zero with an ε₂ under 2, or under 5 if that zero is sharp. The strongest peak of energy loss can lie far higher. Over 8 eV ε₁ often grazes zero, so the plasmon can be many eV wide, and another zero could have counted. Its energy hasn't been tested against measurement."], "structure": {"cell": {"a": 3.342, "c": 6.077}, "sites": [["Ta", "1a", 0, 0, 0], ["Ta", "2h", 0.5, 0.5, 0.2539], ["Zn", "1b", 0, 0, 0.5]], "relaxed_in": "r²SCAN", "starting_structure": "a calculated one from the Alexandria database"}, "values": {"unscreened_plasma_energy_of_free_electrons_eV": 4.9, "least_unscreened_plasma_energy_over_polarisations_eV": 4.37, "polarisation_of_plasmon_and_onset": "across c", "lowest_plasmon_eV": 20.18, "interband_onset_eV": null, "reflectance_percent": {"450 nm": 51, "550 nm": 55, "633 nm": 60, "650 nm": 61}, "permittivity_at_633_nm": {"ε1": -3.9, "ε2": 25}, "dip_in_reflectance": {"wavelength_nm": 440, "reflectance_percent": 51}, "interband_ε2": {"0.5 eV": 39, "0.75 eV": 30, "1 eV": 31, "1.25 eV": 33, "1.5 eV": 35, "2 eV": 24, "3 eV": 17, "5 eV": 10}, "plasmonic_quality_−ε1/ε2_at_633_nm": 0.16, "colour_CIELAB": {"L*": 79, "a*": 2, "b*": 4, "C*": 5}, "sunlight_absorbed_by_an_opaque_piece_percent": 40, "daylight_through_a_10_nm_film_percent": 20, "width_of_hyperbolic_range_eV": 0.0, "absorption_of_a_small_sphere_in_water_um2_per_um3": {"400 to 700 nm": 13, "700 to 1350 nm": 4.0}, "mean_interband_ε2_from_800_to_2500_nm": 32}, "ground_state": {"method": "r²SCAN", "program": "dft", "energy_above_hull_meV_per_atom": 75, "magnetic_order": "none"}, "notes_on_the_results": {"notes": ["The free electrons' plasma energy is 4.90 eV (5.1 across c and 4.4 along c). The plasmon is given for light polarised across c, where the crystal conducts best. That polarisation's ε₁ first rises through zero at 1.18 eV, but with an ε₂ of 33 that is too damped to count as a plasmon. The lowest zero that is sharp, or has little loss, is the plasmon at 20.18 eV.", "Up to 8 eV, the mean ε₂ of the transitions between bands has a local peak of 36 at 1.6 eV. For light polarised across c, the ε₂ of the transitions between bands is already over 1 at 0.3 eV, the lowest energy that is looked at, so no onset is given. A clear window, in which it stays under 1 just above the plasmon, is looked for only where the plasmon lies under 5 eV.", "At 633 nm, depending on the polarisation, it reflects 59% across c and 63% along c, a contrast of 4 points.", "The absorption of a small sphere of it in water has no strong, clear peak between 0.5 and 5 eV, but rises to 46 μm² per μm³ by 5 eV. The sphere's plasmon needs ε₁ near −3.5 and a small ε₂.", "From 2.48 eV to 3.46 eV, ε₁ is negative for one polarisation and positive for another, and that is the widest of several such stretches. But to count as hyperbolic it has to be larger in size than ε₂ in both, and no such range is 0.05 eV wide. Within that stretch it comes nearest at 2.72 eV, where ε is −2.5 + 19i across c and 5.2 + 14i along c."]}, "run_times": {"this_property": ["r²SCAN single point with independent-particle optics (4 atoms, 810 k-points, 405-point k-mesh for the optics, 62 bands, k·p interpolation between the k-points): 30 s on 4 vCPUs (AMD EPYC)."]}}